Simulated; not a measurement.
{"formula": "CaAl2TeO6", "space_group": "C2/c", "property": "effective masses", "method": {"name": "r²SCAN without spin–orbit coupling or phonons, as the bare bands' conductivity masses, averaged over each edge's carriers at 300 K", "program": "The DFT code and BoltzTraP2 26.3.1", "known_error": "We have no test on bands as narrow as its holes', whose masses depend strongly on the functional, and whose real carriers often hop as small polarons, while in our tests the electrons' masses of 12 semiconductors were 8% off HSE06's."}, "notes": ["A carrier's mass is the harmonic mean over directions.", "The distance to the next band is the least at one k-point, among the states within 0.1 eV of the edge.", "Spin–orbit coupling on its heavy atoms can change the masses markedly.", "Coordinates of k are in the reciprocal axes of the conventional cell.", "The remaining notes are on the crystal's structure and ground state.", "The gap in r²SCAN is typically 20 to 30% too narrow, by our tests."], "values": {"electron_mass_mₑ": 2.5, "electron_masses_by_direction_mₑ": {"along b": 1.7, "at 8° from c": 1.9, "at 8° from the normal to the bc plane": 14}, "electron_density_of_states_mass_mₑ": 4.9, "effective_density_of_conduction_states_at_300_K_per_cm3": 2.7e+20, "conduction_bottom_at": "near k = (0, 0.58, 0)", "distance_to_the_next_conduction_band_eV": 0.36, "hole_mass_mₑ": 3.3, "hole_masses_by_direction_mₑ": {"at 21° from [101]": 1.9, "along b": 4.3, "at 11° from [10−1]": 6.8}, "hole_density_of_states_mass_mₑ": 5.0, "effective_density_of_valence_states_at_300_K_per_cm3": 2.8e+20, "valence_top_at": "zone-boundary point k = (1, 0, 0)", "distance_to_the_next_valence_band_eV": 0.0}, "structure": {"cell": {"a": 10.32, "b": 9.212, "c": 5.808, "beta": 107.35}, "sites": [["Ca", "4e", 0, 0.1003, 0.25], ["Al", "8f", 0.2136, 0.4103, 0.2397], ["Te", "4e", 0, 0.7153, 0.25], ["O", "8f", 0.1054, 0.1307, 0.6658], ["O", "8f", 0.1179, 0.2586, 0.1002], ["O", "8f", 0.191, 0.458, 0.5154]], "relaxed_in": "r²SCAN", "starting_structure": "a calculated one from the Alexandria database"}, "ground_state": {"method": "r²SCAN", "program": "dft", "energy_above_hull_meV_per_atom": 95, "magnetic_order": "none"}, "run_times": {"this_property": ["r²SCAN single point with band energies, 5 runs (20 atoms, 36 k-points): from 9 s (bands at 66 k-points) to 17 s (bands at 320 k-points) on 16 vCPUs (AMD EPYC), summing to 68 s.", "r²SCAN single point with band energies (20 atoms, 36 k-points, bands at 1 k-point): 10 s on 4 vCPUs (AMD EPYC).", "BoltzTraP2, band interpolation and Boltzmann transport (20 atoms, 4 bands, 574 irreducible k-points): 5 s on 4 vCPUs (AMD EPYC).", "Together these used 19 vCPU-minutes."]}}